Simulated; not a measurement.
{"formula": "LaSe2F", "space_group": "Cm", "property": "electric field gradients and quadrupole couplings", "method": {"name": "r²SCAN", "program": "dft", "known_error": "In our tests on 74 crystals, 83 quadrupole couplings of various elements lay typically 10% from the measured ones, and within 25% four times in five, though small ones can be far off."}, "notes": ["The gradients are for atoms at rest. Vzz is the tensor's principal value of largest size. A coupling is the size of eQVzz/h, for the isotope's tabulated quadrupole moment Q (Stone, IAEA, INDC(NDS)-0833, 2021). A site's number counts its element's sites in the structure's order."], "caution": "Some of these results are doubtful; see the notes after them.", "values": {"sites": {"La1": {"Vzz_1e21_V_per_m2": 7.8, "asymmetry": 0.37, "Vzz_axis": "at 61° to its shortest bond (to F)", "isotope": "139La", "quadrupole_coupling_size_MHz": 38.8, "highest_NQR_line_MHz": 8.2}, "La2": {"Vzz_1e21_V_per_m2": -5.41, "asymmetry": 0.86, "Vzz_axis": "along b", "isotope": "139La", "quadrupole_coupling_size_MHz": 27.0, "highest_NQR_line_MHz": 5.32}, "Se1": {"Vzz_1e21_V_per_m2": 50.5, "asymmetry": 0.13}, "Se2": {"Vzz_1e21_V_per_m2": 60.6, "asymmetry": 0.09}, "Se3": {"Vzz_1e21_V_per_m2": 55.1, "asymmetry": 0.16}, "Se4": {"Vzz_1e21_V_per_m2": 55.0, "asymmetry": 0.06}, "F1": {"Vzz_1e21_V_per_m2": -4.6, "asymmetry": 0.3}, "F2": {"Vzz_1e21_V_per_m2": -4.07, "asymmetry": 0.16}}}, "structure": {"cell": {"a": 10.727, "b": 4.204, "c": 8.986, "beta": 114.88}, "sites": [["La", "2a", 0, 0, 0], ["La", "2a", 0.408, 0, 0.5745], ["Se", "2a", 0.1326, 0, 0.6131], ["Se", "2a", 0.2567, 0, 0.9073], ["Se", "2a", 0.4883, 0, 0.2603], ["Se", "2a", 0.7186, 0, 0.2818], ["F", "2a", 0.524, 0, 0.8715], ["F", "2a", 0.8872, 0, 0.7024]], "relaxed_in": "r²SCAN", "starting_structure": "a calculated one from the Alexandria database"}, "ground_state": {"method": "r²SCAN", "program": "dft", "energy_above_hull_meV_per_atom": 79, "magnetic_order": "none"}, "notes_on_the_results": {"notes": ["Where the asymmetry is near 1, Vzz's sign and axis say little.", "The remaining notes are on the crystal's structure and ground state.", "In r²SCAN, a gap as narrow as this crystal's is often half the real one, or less."]}, "run_times": {"this_property": ["r²SCAN single point with electric field gradients (8 atoms, 240 k-points): 45 s on 4 vCPUs (Intel Xeon)."]}}